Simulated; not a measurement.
{"title": "HF replacing OH on (*O)₃Si(OH), with a second HF as the proton's relay, on α-quartz SiO₂(10-10) with 7.6 vicinal silanols per nm²", "sort": "exchange of an end group", "process": "chemical etching, by neutral molecules or atoms in a vacuum, with no ions, light or solvent", "equation": "(*O)₃Si(OH) + HF(g) + HF(g) → (*O)₃SiF + HF(g) + H₂O(g)", "notation": "A star marks an atom that is bound to the rest of the solid, a dot a dangling bond, and (g) one molecule or atom in the gas.", "surface": "α-quartz SiO₂(10-10) with 7.6 vicinal silanols per nm².", "molecules": ["HF, hydrogen fluoride"], "series": [{"series": "A molecule breaks one of a surface atom's bonds (the etchant: HF; the surface: α-quartz SiO₂(10-10) with 7.6 vicinal silanols per nm²; the site: 1; the bond: to OH; the atom's end groups: (OH); the atom's bonds to the solid: 3)", "what_changes": "the proton's relay", "here": "HF"}, {"series": "A molecule breaks one of a surface atom's bonds (the etchant: HF; the proton's relay: HF; the atom's end groups: (OH); the atom's bonds to the solid: 3; the kind of bond: an end group's)", "what_changes": "the surface and its site", "here": "α-quartz SiO₂(10-10) with 7.6 vicinal silanols per nm²; site 1; (*O)₃Si(OH); bond to OH"}], "method": {"slab": "The slab was cut from the bulk crystal, with six planes of Si. Its lowest layers are held at the bulk's places, and their cut bonds are capped with OH. Its top was annealed with the learned potential PET-MAD-S 1.6, and r²SCAN+rVV10 then chose among several forms. For this record DFT relaxed all but the 50 held atoms of the slab's 120 (Si₃₀H₂₀O₇₀), in a periodic cell of 11.12 by 11.80 Å at 85° (1.31 nm²) that is 25 Å high. The cell's sides and the held atoms' places were set beforehand, with our DFT code, another plane-wave PAW code.", "dft": "Plane-wave PAW DFT in VASP 6.6.1, with a cutoff of 500 eV, the Γ point alone, Gaussian smearing of 0.01 eV and a dipole correction. Each gas is one molecule in a box, at the same cutoff. The PAW datasets are VASP's F_GW_new, H_GW, O_GW_new and Si, whose projectors are applied in real space on slabs. Structures were converged on r²SCAN+rVV10's own forces, to 0.03 eV/Å unless a doubt says otherwise, by our optimiser, in which a learned potential only chooses the next point. A few later relaxations took BFGS steps instead. Each energy is then a single point from a fresh start, with its total moment held at a whole number. Where a closed shell on a slab had orbitals that polarise easily, or a narrow gap, a start with opposed moments was tried too, and a triplet if that won, if the gap was narrow or, in r²SCAN+rVV10, if one atom had filled and empty levels close together. A molecule with a small gap was tried at other total moments. Other methods began from r²SCAN+rVV10's moments, and on a slab kept an open shell's total. The lowest state is given, and that search can miss a lower one. The values in HSE06-D3(BJ), rev-vdW-DF2 and RPBE are such single points on r²SCAN+rVV10's structures, and not those methods' own minima or saddles. RPBE has no dispersion term, so can put a state that dispersion binds, as it does a large adsorbed molecule, far too high. Short launches in RPBE start each run, seed its spins, and print the charges of r²SCAN+rVV10's orbitals, which they then hold still. Their energies and forces, of which VASP can warn, aren't used. HSE06's exact exchange is on VASP's coarser grid (PRECFOCK = Fast), which by an estimate puts about 1% of such cases off by 0.02 to 0.05 eV, or over 10% of a small value.", "search": "Paths were searched with the potential PET-MAD (PET-MAD-S 1.6, learned from r²SCAN without spin), with D3(BJ) added. From 1 choice of reacting atoms it relaxed 163 poses with the bonds half made, tried to climb from 13 of them to saddles, and drove the bonds from 16 other starts, and found 28 paths, repeats included. 7 of the lowest paths were then tried in DFT. The record gives one that runs downhill from the gas if there is one, and otherwise the lowest, preferring those without side reactions. Each saddle has a negative curvature in DFT, and was followed down on both sides. A lower path, or another reaction altogether, may exist. Any barrier between the gas and the path's start wasn't searched for in DFT. Beside those counts, a second search from 25 new starts, with another learned potential, offered DFT two further paths. The path that is given came from it. The lowest product was also sought by a second search, from new starts. Adsorbed forms were then sought again, by 236 relaxations on PET-MAD, this time also keeping those in which a proton passes to a base. DFT relaxed none of the new forms.", "clusters": "A value “on a cluster” is the slab's in HSE06-D3(BJ), plus the named method's less HSE06-D3(BJ)'s on H6F2O4Si, which is cut from each structure around the reacting atoms, with H on its 3 cut bonds. A gas is its own cluster. Those runs are PySCF's, all-electron and scalar-relativistic (X2C), with density fitting and no counterpoise correction. The functionals are in x2c-TZVPPall with added diffuse functions, and the VV10 and rVV10 terms are evaluated on densities that were converged without them. CCSD(T) is on restricted Hartree–Fock orbitals in x2c-TZVPPall, with a frozen core, and without the empty natural orbitals that MP2 and HSE06 hardly fill. MP2 adds those orbitals and the step to x2c-QZVPPall with diffuse functions, without extrapolating. Whatever the cluster leaves out, such as most of a molecule's binding by dispersion, stays the hybrid's. As a test of the cut, the change from r²SCAN+rVV10 to HSE06-D3(BJ) in the barrier differs by 0.03 eV between cluster and slab, or 3% of that value. In six steps of deposition, ωB97M-V's values on a cluster lay a mean 0.07 eV (6%) from its values on the whole slab in our DFT code, mostly binding more, and 0.19 eV (25%) for one adsorption.", "zero_point_terms": "They are harmonic, from the vibrations of 10 atoms at and around the reacting bonds, with all the others held. DFT's are from central differences of 0.03 Å, which soften the turning of an X–H, so that a free H₂'s or HF's reads up to about 200i cm⁻¹. "}, "known_errors": ["Where 17 saddles from the same search were set against experiments, mostly for small molecules on silicon and metals, r²SCAN+rVV10's energy from the gas was off by 0.38 eV on average (70% of their mean size), and too low in 16. Against seven measured activation energies of eliminations from silanes, halodisilanes and germanes in the gas, r²SCAN+rVV10 with zero-point terms was off by 0.18 eV on average (8%), and missed our mark on the changes between like reactions (0.28 eV off, or about 100% of their mean size). On those molecules ωB97M-V (7%) and CCSD(T) (5%) met our marks. The highest step of one atom's removal didn't predict the measured activation energies of eight whole etches of Si and SiO₂, and missed our mark. Three of those, all by halogens or their atoms, had a stage for which no path to a stable product was found, and the other five were off by 0.8 eV on average (about 80%). These checks, and any counts of repeated searches, are from calculations in our DFT code, another code. The quickest 26 of 28 steps that were searched afresh in both codes had the same sort of outcome, though in one a search found only a part of the path. Their r²SCAN+rVV10 barriers and other energies differed by a mean 0.018 eV (under 2%), and by at most 0.05 eV but for two reaction energies (0.13 and 0.28 eV), whose searches probably found different products. The other 2 weren't compared.", "In a random 44 steps with a whole barrier, a harder search from another seed moved that by a mean 0.04 eV (3%), and lowered no highest saddle by over 0.05 eV, but in two it found only a barrier 0.3 or 0.5 eV (5 or 48%) higher. Of eight with a partial or stray path, it lowered one by 1.05 eV (75% of those barriers' mean). Of 11 with no barrier, it gave a saddle in one. ", "Energies are electronic ones, extrapolated to no smearing, with no zero-point, thermal or entropy terms and no spin–orbit coupling. They hold for this slab and coverage, and the slab's size wasn't varied for this case.", "A lower adsorbed form may still lie nearby. "], "reacting_bonds": {"mechanism_searched": "The reacting Si atom gains F, and the O atom from which it parts gains H. The proton goes by way of a second HF, which takes it and gives up one of its own.", "site_and_mechanism": "by a relay", "bonds_to_form": ["Si71–F121", "F123–H122", "O111–H124"], "bonds_to_break": ["F121–H122", "F123–H124", "Si71–O111"]}, "outcome": "Two saddles were found on the path. The step's largest rise is from the adsorbed complex to the products apart.", "values": [{"quantity": "barrier", "definition": "The energy of saddle 2 less that of the adsorbed complex. It's the path's largest rise from a minimum to a later saddle. The path itself starts 0.14 eV above the latter, and no barrier between those two was calculated. Each method takes its own largest such value, among the sound states that it calculated, so in CCSD(T) on a cluster, HSE06-D3(BJ), RPBE and ωB97M-V on a cluster it's from the adsorbed complex to saddle 1.", "eV": {"r²SCAN+rVV10": 0.94, "CCSD(T) on a cluster": 1.15, "HSE06-D3(BJ)": 1.11, "rev-vdW-DF2": 1.02, "RPBE": 1.52, "ωB97M-V on a cluster": 1.03}, "agreement": "The slab's 3 methods with dispersion span 0.17 eV, or 18% of r²SCAN+rVV10's value.", "zero_point_term_to_add_eV": {"r²SCAN+rVV10": 0.04}}, {"quantity": "saddle's energy from the gas", "definition": "The energy of saddle 2 less that of the reactants apart. It's negative where the saddle lies below the gas's level. Each method takes its own largest such value, among the sound states that it calculated, so in CCSD(T) on a cluster, HSE06-D3(BJ), RPBE and ωB97M-V on a cluster it's from the reactants apart to saddle 1.", "eV": {"r²SCAN+rVV10": -0.23, "CCSD(T) on a cluster": 0.17, "HSE06-D3(BJ)": 0.0, "rev-vdW-DF2": -0.09, "RPBE": 0.85, "ωB97M-V on a cluster": -0.02}, "agreement": "The slab's 3 methods with dispersion span 0.23 eV, or 100% of r²SCAN+rVV10's value. RPBE, without dispersion, has the opposite sign to r²SCAN+rVV10. CCSD(T) on a cluster has the opposite sign to r²SCAN+rVV10.", "zero_point_term_to_add_eV": {"r²SCAN+rVV10": 0.2}}, {"quantity": "reverse barrier", "definition": "The energy of saddle 2 less that of the path's end. It's the largest such rise on the way back from the path's end. Each method takes its own largest such value, among the sound states that it calculated, so in CCSD(T) on a cluster, RPBE and ωB97M-V on a cluster it's from the path's end to saddle 1.", "eV": {"r²SCAN+rVV10": 0.83, "CCSD(T) on a cluster": 1.08, "HSE06-D3(BJ)": 0.92, "rev-vdW-DF2": 0.82, "RPBE": 1.35, "ωB97M-V on a cluster": 0.92}, "agreement": "The slab's 3 methods with dispersion span 0.10 eV, or 12% of r²SCAN+rVV10's value.", "zero_point_term_to_add_eV": {"r²SCAN+rVV10": 0.03}}, {"quantity": "largest rise", "definition": "Each method's own largest rise from one state to a later one, between the reactants and the products, among the states that it calculated. In r²SCAN+rVV10 it's from the adsorbed complex to the products apart. In r²SCAN+rVV10 its surface after the step lies 0.16 eV above the lowest product found, so a better way to the gas may need up to that much less.", "eV": {"r²SCAN+rVV10": 1.2, "CCSD(T) on a cluster": 1.15, "HSE06-D3(BJ)": 1.17, "rev-vdW-DF2": 1.18, "RPBE": 1.52, "ωB97M-V on a cluster": 1.09}, "agreement": "The slab's 3 methods with dispersion span 0.03 eV, or 3% of r²SCAN+rVV10's value.", "zero_point_term_to_add_eV": {"r²SCAN+rVV10": -0.17}}, {"quantity": "adsorption energy", "definition": "The energy of the adsorbed complex less that of the reactants apart. It's negative where the gas binds, before it reacts. Only places near the reacting sites were searched.", "eV": {"r²SCAN+rVV10": -1.18, "CCSD(T) on a cluster": -0.99, "HSE06-D3(BJ)": -1.11, "rev-vdW-DF2": -1.1, "RPBE": -0.67, "ωB97M-V on a cluster": -1.05}, "agreement": "The slab's 3 methods with dispersion agree on the sign, and span 0.08 eV, or 7% of r²SCAN+rVV10's value. RPBE, without dispersion, has the same sign as r²SCAN+rVV10.", "zero_point_term_to_add_eV": {"r²SCAN+rVV10": 0.16}}, {"quantity": "reaction energy", "definition": "The energy of the products apart less that of the reactants apart. It's negative where the step releases energy. The surface after was relaxed from this path's end, and may not be in its lowest form.", "eV": {"r²SCAN+rVV10": 0.03, "CCSD(T) on a cluster": 0.03, "HSE06-D3(BJ)": 0.06, "rev-vdW-DF2": 0.08, "RPBE": -0.05, "ωB97M-V on a cluster": 0.04}, "agreement": "The slab's 3 methods with dispersion agree on the sign, and span 0.05 eV.", "zero_point_term_to_add_eV": {"r²SCAN+rVV10": 0.0}}, {"quantity": "reaction energy to the lowest product found", "definition": "The same equation's energy, to the lowest product found, which was built from another halogen's product of this step, and relaxed by DFT. No path to that product was calculated. This case's series take this value. Its route or site: by a relay. In it Si71 is bonded to F121, O77, O56 and O65; F121 is bonded to Si71.", "eV": {"r²SCAN+rVV10": -0.14, "HSE06-D3(BJ)": -0.1, "rev-vdW-DF2": -0.06, "RPBE": -0.16}, "agreement": "The slab's 3 methods with dispersion agree on the sign, and span 0.08 eV, or 57% of r²SCAN+rVV10's value. RPBE, without dispersion, has the same sign as r²SCAN+rVV10."}, {"quantity": "reaction energy before anything leaves", "definition": "The energy of the path's end less that of the reactants apart.", "eV": {"r²SCAN+rVV10": -1.06, "CCSD(T) on a cluster": -0.92, "HSE06-D3(BJ)": -0.92, "rev-vdW-DF2": -0.9, "RPBE": -0.49, "ωB97M-V on a cluster": -0.93}, "agreement": "The slab's 3 methods with dispersion agree on the sign, and span 0.16 eV, or 15% of r²SCAN+rVV10's value. RPBE, without dispersion, has the same sign as r²SCAN+rVV10.", "zero_point_term_to_add_eV": {"r²SCAN+rVV10": 0.18}}, {"quantity": "desorption energy of what leaves", "definition": "The energy of the products apart less that of the path's end. It includes the surface's relaxation afterwards, and no barrier to it was searched for. In r²SCAN+rVV10 its surface after the step lies 0.16 eV above the lowest product found, so a better way to the gas may need up to that much less.", "eV": {"r²SCAN+rVV10": 1.09, "CCSD(T) on a cluster": 0.95, "HSE06-D3(BJ)": 0.98, "rev-vdW-DF2": 0.98, "RPBE": 0.45, "ωB97M-V on a cluster": 0.98}, "agreement": "The slab's 3 methods with dispersion agree on the sign, and span 0.11 eV, or 10% of r²SCAN+rVV10's value. RPBE, without dispersion, has the same sign as r²SCAN+rVV10.", "zero_point_term_to_add_eV": {"r²SCAN+rVV10": -0.18}}], "rate_constants": {"about": "log₁₀ of rates in s⁻¹ over one saddle at one site, by harmonic transition-state theory. Each takes its method's energies, and r²SCAN+rVV10's quantum vibrations of the atoms that the zero-point terms cover, with those under 50 cm⁻¹ raised to that. The spread is that of the methods with dispersion. It isn't the whole error, since tunnelling, other paths, anharmonic motion and the other atoms' entropy are left out. None is given where a barrier is too low for the theory, or from a molecule that the method binds by under 3kT. They haven't been checked against measurements, and aren't rates of growth or etching.", "tables": [{"of": "From the adsorbed complex over saddle 2. The molecule can desorb instead, so this doesn't rank gases by how readily they react. The products lie above this saddle, so the whole step can be far slower. In CCSD(T) on a cluster, RPBE and ωB97M-V on a cluster another of the path's rises is larger, so there the step can be slower than this.", "rates": [{"celsius": 25, "log10_per_second": {"r²SCAN+rVV10": -4.7, "CCSD(T) on a cluster": -6.9, "HSE06-D3(BJ)": -7.4, "rev-vdW-DF2": -6.0, "RPBE": -12.9, "ωB97M-V on a cluster": -5.6}, "spread_in_decades": 2.7}, {"celsius": 250, "log10_per_second": {"r²SCAN+rVV10": 2.4, "CCSD(T) on a cluster": 1.2, "HSE06-D3(BJ)": 0.9, "rev-vdW-DF2": 1.7, "RPBE": -2.2, "ωB97M-V on a cluster": 1.9}, "spread_in_decades": 1.5}, {"celsius": 600, "log10_per_second": {"r²SCAN+rVV10": 6.2, "CCSD(T) on a cluster": 5.5, "HSE06-D3(BJ)": 5.3, "rev-vdW-DF2": 5.8, "RPBE": 3.4, "ωB97M-V on a cluster": 5.9}, "spread_in_decades": 0.9}]}, {"of": "Backwards from the path's end over saddle 2. The molecule can desorb instead, so this doesn't rank gases by how readily they react. In CCSD(T) on a cluster, RPBE and ωB97M-V on a cluster another of the path's rises is larger, so there the step can be slower than this.", "rates": [{"celsius": 25, "log10_per_second": {"r²SCAN+rVV10": -2.8, "CCSD(T) on a cluster": -5.7, "HSE06-D3(BJ)": -4.3, "rev-vdW-DF2": -2.6, "RPBE": -9.9, "ωB97M-V on a cluster": -3.7}, "spread_in_decades": 3.1}, {"celsius": 250, "log10_per_second": {"r²SCAN+rVV10": 3.1, "CCSD(T) on a cluster": 1.4, "HSE06-D3(BJ)": 2.2, "rev-vdW-DF2": 3.2, "RPBE": -1.0, "ωB97M-V on a cluster": 2.6}, "spread_in_decades": 1.8}, {"celsius": 600, "log10_per_second": {"r²SCAN+rVV10": 6.1, "CCSD(T) on a cluster": 5.1, "HSE06-D3(BJ)": 5.6, "rev-vdW-DF2": 6.2, "RPBE": 3.7, "ωB97M-V on a cluster": 5.8}, "spread_in_decades": 1.1}]}]}, "notes": ["Where two minima follow each other on the path, the saddle between them wasn't located. They can differ in conformation or in bonding."], "states": {"about": "All of these are r²SCAN+rVV10's, unless a key names another method. An atom's number is its place in the cell, and a bonded neighbour is any atom within about 1.3 times the sum of the covalent radii, which at a saddle can be a mere contact. Energies count from the surface before the step, with any arriving gas far away. An imaginary wavenumber is from DFT's curvature along a direction that the optimiser's model gave, so its size is roughly a lower limit. Stiff vibrations are the harmonic ones above 1300 cm⁻¹, of the atoms around the reacting bonds alone. A slab's gap and edges are those of the whole thin slab at its k-points, surface states and underside included, so they aren't the material's own. Where a molecule has no bound empty level, its LUMO is a state of its box. The dipole is the whole cell's, and is positive where its positive end is on top. Bader's charges are from VASP's smooth valence density, in basins that critic2 found, and in tests lay up to 0.23 e from those of our DFT code (about 6% of Si's, and 10% of H's). ", "in_order": [{"state": "the surface before the step", "is": "a minimum", "lengths_Å": {"Si71–O111": 1.61}, "stiff_vibrations_per_cm": [3405], "bonded_neighbours_Å": {"Si71": "O77 1.61, O111 1.61, O56 1.62, O65 1.63", "O111": "H116 0.98, Si71 1.61"}, "bader_charges_e": {"Si71": 3.24, "O111": -1.51}, "gap_eV": {"r²SCAN+rVV10": 6.44, "HSE06-D3(BJ)": 7.54}, "band_edges_from_the_vacuum_eV": {"r²SCAN+rVV10": {"highest_filled": -8.5, "lowest_empty": -2.06}, "HSE06-D3(BJ)": {"highest_filled": -9.41, "lowest_empty": -1.87}}, "dipole_e_Å": -0.24}, {"state": "the first arriving gas", "is": "a molecule of HF", "lengths_Å": {"F121–H122": 0.92}, "stiff_vibrations_per_cm": [4055], "bonded_neighbours_Å": {"F121": "H122 0.92", "H122": "F121 0.92"}, "bader_charges_e": {"F121": -0.77, "H122": 0.77}, "homo_lumo_gap_eV": {"r²SCAN+rVV10": 9.72, "HSE06-D3(BJ)": 10.73}}, {"state": "the second arriving gas", "is": "a molecule of HF", "lengths_Å": {"F123–H124": 0.92}, "stiff_vibrations_per_cm": [4055], "bonded_neighbours_Å": {"F123": "H124 0.92", "H124": "F123 0.92"}, "bader_charges_e": {"F123": -0.77, "H124": 0.77}, "homo_lumo_gap_eV": {"r²SCAN+rVV10": 9.72, "HSE06-D3(BJ)": 10.73}}, {"state": "the adsorbed complex", "is": "a minimum off the path, the lowest that was found with the gas whole, which may lie at another site", "energy_eV": -1.18, "lengths_Å": {"F123–H122": 2.8, "F121–H122": 0.99, "F123–H124": 0.97, "H122–O111": 1.46, "F123–H108": 1.6}, "stiff_vibrations_per_cm": [2752, 3159, 3203], "bonded_neighbours_Å": {"H108": "O103 0.99", "O111": "H116 1.00, Si71 1.63", "F121": "H122 0.99", "H122": "F121 0.99", "F123": "H124 0.97", "H124": "F123 0.97"}, "bader_charges_e": {"H108": 0.73, "O111": -1.5, "F121": -0.79, "H122": 0.77, "F123": -0.8, "H124": 0.79, "sum over the atoms from the gas": -0.04}, "gap_eV": {"r²SCAN+rVV10": 6.4, "HSE06-D3(BJ)": 7.5}, "dipole_e_Å": -0.44}, {"state": "the path's start", "is": "a minimum", "energy_eV": -1.04, "lengths_Å": {"Si71–F121": 4.12, "F123–H122": 1.57, "O111–H124": 1.42, "F121–H122": 0.95, "F123–H124": 1.01, "Si71–O111": 1.65}}, {"state": "saddle 1", "is": "a saddle", "energy_eV": -0.28, "lengths_Å": {"Si71–F121": 2.05, "F123–H122": 1.03, "O111–H124": 1.0, "F121–H122": 1.29, "F123–H124": 1.62, "Si71–O111": 1.74}, "angles_deg": {"H122–F121–Si71": 115, "O111–Si71–F121": 79, "F121–H122–F123": 160, "H124–F123–H122": 75, "F123–H124–O111": 162, "Si71–O111–H124": 116}, "stiff_vibrations_per_cm": [1720, 2235, 2396, 3172], "bonded_neighbours_Å": {"Si71": "O77 1.62, O65 1.62, O56 1.66, O111 1.74, F121 2.05", "O111": "H124 1.00, H116 1.05, Si71 1.74", "F121": "Si71 2.05", "H122": "F123 1.03", "F123": "H122 1.03", "H124": "O111 1.00"}, "bader_charges_e": {"Si71": 3.25, "O111": -1.44, "F121": -0.82, "H122": 0.75, "F123": -0.8, "H124": 0.7}, "gap_eV": {"r²SCAN+rVV10": 6.31, "HSE06-D3(BJ)": 7.42}, "dipole_e_Å": -0.02}, {"state": "intermediate 1", "is": "a minimum", "energy_eV": -0.29, "lengths_Å": {"Si71–F121": 1.87, "F123–H122": 0.98, "O111–H124": 0.98, "F121–H122": 1.42, "F123–H124": 1.74, "Si71–O111": 1.76}}, {"state": "intermediate 2", "is": "a minimum", "energy_eV": -0.34, "lengths_Å": {"Si71–F121": 1.81, "F123–H122": 0.96, "O111–H124": 1.0, "F121–H122": 1.51, "F123–H124": 1.59, "Si71–O111": 1.78}}, {"state": "saddle 2", "is": "a saddle", "energy_eV": -0.23, "lengths_Å": {"Si71–F121": 1.72, "F123–H122": 0.95, "O111–H124": 0.99, "F121–H122": 1.62, "F123–H124": 1.66, "Si71–O111": 1.94}, "angles_deg": {"H122–F121–Si71": 130, "O111–Si71–F121": 79, "F121–H122–F123": 145, "H124–F123–H122": 82, "F123–H124–O111": 166, "Si71–O111–H124": 112}, "stiff_vibrations_per_cm": [1672, 2882, 3292, 3551], "bonded_neighbours_Å": {"Si71": "O77 1.62, O65 1.66, O56 1.67, O111 1.94, F121 1.72", "O111": "H124 0.99, H116 1.01, Si71 1.94", "F121": "Si71 1.72", "H122": "F123 0.95", "F123": "H122 0.95", "H124": "O111 0.99"}, "bader_charges_e": {"Si71": 3.26, "O111": -1.42, "F121": -0.86, "H122": 0.77, "F123": -0.76, "H124": 0.71}, "gap_eV": {"r²SCAN+rVV10": 6.39, "HSE06-D3(BJ)": 7.51}, "dipole_e_Å": -0.14}, {"state": "the path's end", "is": "a minimum", "energy_eV": -1.06, "lengths_Å": {"Si71–F121": 1.6, "F123–H122": 0.93, "O111–H124": 0.97, "F121–H122": 1.74, "F123–H124": 1.98, "Si71–O111": 4.0}, "stiff_vibrations_per_cm": [1675, 3626, 3712, 3825], "bonded_neighbours_Å": {"Si71": "F121 1.60, O77 1.60, O56 1.60, O65 1.61", "O111": "H124 0.97, H116 0.97", "F121": "Si71 1.60", "H122": "F123 0.93", "F123": "H122 0.93", "H124": "O111 0.97"}, "bader_charges_e": {"Si71": 3.26, "O111": -1.34, "F121": -0.85, "H122": 0.8, "F123": -0.81, "H124": 0.66}, "gap_eV": {"r²SCAN+rVV10": 6.3, "HSE06-D3(BJ)": 7.45}, "dipole_e_Å": -0.36}, {"state": "the surface after the step", "is": "a minimum", "lengths_Å": {"Si71–F121": 1.58}, "bonded_neighbours_Å": {"Si71": "F121 1.58, O77 1.61, O56 1.61, O65 1.61", "F121": "Si71 1.58"}, "bader_charges_e": {"Si71": 3.26, "F121": -0.84}, "gap_eV": {"r²SCAN+rVV10": 6.31, "HSE06-D3(BJ)": 7.42}, "band_edges_from_the_vacuum_eV": {"r²SCAN+rVV10": {"highest_filled": -8.35, "lowest_empty": -2.04}, "HSE06-D3(BJ)": {"highest_filled": -9.28, "lowest_empty": -1.86}}, "dipole_e_Å": -0.23}, {"state": "the first leaving gas", "is": "a molecule of HF", "lengths_Å": {"F123–H122": 0.92}, "stiff_vibrations_per_cm": [4058], "bonded_neighbours_Å": {"H122": "F123 0.92", "F123": "H122 0.92"}, "bader_charges_e": {"H122": 0.77, "F123": -0.77}, "homo_lumo_gap_eV": {"r²SCAN+rVV10": 9.72, "HSE06-D3(BJ)": 10.73}}, {"state": "the second leaving gas", "is": "a molecule of H₂O", "lengths_Å": {"O111–H124": 0.96}, "stiff_vibrations_per_cm": [1638, 3783, 3887], "bonded_neighbours_Å": {"O111": "H116 0.96, H124 0.96", "H124": "O111 0.96"}, "bader_charges_e": {"O111": -1.24, "H124": 0.62}, "homo_lumo_gap_eV": {"r²SCAN+rVV10": 7.2, "HSE06-D3(BJ)": 7.96}}]}, "structures": {"about": "Positions in Å of the reacting groups and the atoms that hold them, with the vacuum along +z. The minima and saddles are r²SCAN+rVV10's. The slab is periodic in its plane, so two bonded atoms may be printed a cell apart.", "the path's start": "O56 4.77 11.01 12.53; O65 2.73 9.38 13.10; Si71 4.14 9.98 13.60; O77 5.13 8.76 13.92; O111 3.96 10.83 15.01; H116 3.64 11.77 14.91; F121 3.88 7.41 16.81; H122 3.34 8.19 16.75; F123 2.58 9.54 16.53; H124 3.17 10.13 15.96", "saddle 1": "O56 4.74 11.00 12.60; O65 2.77 9.40 12.99; Si71 4.18 9.85 13.65; O77 5.42 8.81 13.60; O111 3.99 10.99 14.95; H116 3.70 11.97 14.71; F121 3.62 8.62 15.20; H122 2.85 9.16 16.09; F123 2.34 9.89 16.61; H124 3.41 10.70 15.71", "saddle 2": "O56 4.64 10.94 12.55; O65 2.72 9.38 12.93; Si71 4.05 9.93 13.75; O77 5.18 8.78 13.91; O111 4.84 11.27 14.94; H116 4.31 12.12 14.81; F121 3.19 9.65 15.21; H122 3.64 9.87 16.75; F123 4.21 10.35 17.33; H124 4.70 11.03 15.89", "the path's end": "O56 4.65 10.95 12.51; O65 2.61 9.30 13.14; Si71 4.03 9.92 13.57; O77 5.05 8.75 13.92; O111 5.75 12.44 16.16; H116 4.92 12.71 15.74; F121 3.78 10.68 14.95; H122 4.07 10.33 16.64; F123 4.38 10.38 17.51; H124 5.47 11.93 16.94"}, "run_times": ["search for the step's paths with the learned potential PET-MAD and D3(BJ) (124 atoms): 4,254 s on 16 vCPUs (AMD EPYC).", "starts for a second search with the learned potential PET-MAD and D3(BJ) (124 atoms): 496 s on 8 vCPUs (AMD EPYC).", "searches for saddles and their ends with a learned potential, and not DFT (124 atoms): 90 s on one shared H100.", "single points on a second search's paths with the learned potential PET-MAD and D3(BJ) (124 atoms): 237 s on 4 vCPUs (AMD EPYC).", "search for the lowest product with the learned potential PET-MAD and D3(BJ), 2 runs (122 to 124 atoms): 386 to 496 s each on 16 vCPUs (AMD EPYC).", "first guesses at the step's saddles with the learned potential PET-MAD and D3(BJ) (122 atoms): 558 s on 16 vCPUs (AMD EPYC).", "relaxations with a learned potential, and not DFT (119 atoms): 20 s on one shared H100.", "checks of the proposed structures with the learned potential PET-MAD and D3(BJ) (122 atoms): 37 s on 8 vCPUs (Intel Xeon).", "search for adsorbed complexes with the learned potential PET-MAD and D3(BJ), 2 runs (124 atoms): 733 to 979 s each on 16 vCPUs (AMD EPYC).", "single points of a molecule or a capped cluster in HSE06-D3(BJ), ωB97M-V, r²SCAN+rVV10, in a triple-zeta basis, in PySCF, 9 runs (2 to 13 atoms): 8 to 132 s each on 8 vCPUs (AMD EPYC).", "CCSD(T) of a molecule or a capped cluster in a triple-zeta basis, with MP2 in a quadruple-zeta one, in PySCF, 5 runs (2 to 9 atoms): 6 to 65 s each on 8 vCPUs (AMD EPYC).", "CCSD(T) of a molecule or a capped cluster in a triple-zeta basis, with MP2 in a quadruple-zeta one, in PySCF, 4 runs (13 atoms): 128 to 184 s each on 16 vCPUs (AMD EPYC)."]}